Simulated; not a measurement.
{"formula": "LaNiAs", "space_group": "P6_3/mmc", "property": "relaxed structure and formation energy", "method": {"name": "r²SCAN", "program": "dft", "known_error": "On compounds other than oxides and halides in our tests, it missed measured formation enthalpies by 0.06 eV per atom and volumes by 1.6% on average. Its competing phases and elements may have used any of our builds. Put on one zero, their energies agreed within 0.13 meV per atom in nine of ten, but about one magnetic run in fifty ended in another state."}, "notes": ["A learned potential took the relaxation's first steps, and DFT finished it. No distortion of lower symmetry was looked for, except any that an order of spins or orbitals brings, so the crystal may be unstable against one.", "The hull is built from a list of measured and predicted phases of these elements, in the same method. Most of those were relaxed by a learned potential and then loosely by DFT, which in a few left the potential's cell as it was.", "In our tests the cohesive energies of 22 transition metals missed by 0.4 eV per atom on average, and a compound carries its elements' errors in proportion.", "The states at the Fermi level are averaged over about 0.1 eV.", "The formation energy is relative to double hcp La, ferromagnetic fcc Ni and black As (not its usual form)."], "structure": {"cell": {"a": 4.153, "c": 8.249}, "sites": [["La", "2a", 0, 0, 0], ["Ni", "2c", "1/3", "2/3", 0.25], ["As", "2d", "1/3", "2/3", 0.75]], "relaxed_in": "r²SCAN", "before_relaxation": {"source": "a calculated one from the Open Quantum Materials Database", "space_group": "P6_3/mmc", "cell": {"a": 4.175, "c": 8.194}, "sites": [["La", "2a", 0, 0, 0], ["Ni", "2c", "1/3", "2/3", 0.25], ["As", "2d", "1/3", "2/3", 0.75]]}}, "values": {"formation_energy_eV_per_atom": -1.178, "energy_above_hull_meV_per_atom": 47, "cohesive_energy_eV_per_atom": 5.0, "band_gap_eV": 0.0, "states_at_fermi_level_per_eV_per_atom": 0.31, "unenhanced_sommerfeld_coefficient_mJ_per_K2_per_mol_of_atoms": 0.73, "density_g_per_cm3": 7.34, "volume_Å3_per_atom": 20.54, "magnetic_order": "none", "dimensions_of_bonding": 3, "is_polar": false, "nearest_neighbours_Å": {"Ni–As": 2.4, "La–Ni": 3.16}, "neighbours": {"La": "6 Ni at 3.16 Å and 6 As at 3.16 Å [LaAs₆ octahedron, angles 82 to 98°]", "Ni": "3 As at 2.40 Å and 6 La at 3.16 Å [NiAs₃ trigonal plane]", "As": "3 Ni at 2.40 Å and 6 La at 3.16 Å"}, "lowest_mixture_of_other_formulas": [{"formula": "LaAs", "space_group": "Fm-3m", "share_of_atoms": 0.667, "formation_energy_eV_per_atom": -1.838, "structure_is_from": "the Materials Project"}, {"formula": "Ni", "share_of_atoms": 0.333}], "energy_above_that_mixture_meV_per_atom": 47}, "notes_on_the_results": {"notes": ["Through its 6 As, La shares faces with 2 La, edges with 6 La and 6 Ni, and corners with 12 La (La–As–La 135°) and 6 Ni. Through its 3 As, Ni shares edges with 6 La, and corners with 6 La and 6 Ni (Ni–As–Ni 120°).", "Another structure of this formula, one from the Materials Project in space group P6_3/mmc too but with its atoms arranged differently, lies 8 meV per atom above the crystal.", "The relaxed crystal is itself among the listed phases, one built by analogy with a form of LaPdAs.", "No lower state came from starting with parallel spins."]}, "run_times": {"relaxation_and_ground_state": ["The learned potential PET-OMat, first guess at the structure, which DFT may not use (6 atoms): 8 s on 4 vCPUs (AMD EPYC).", "r²SCAN single point, 5 runs (6 atoms): from 12 s (405 k-points, light settings) to 21 s (864 k-points) on 4 vCPUs (Intel Xeon), summing to 85 s.", "r²SCAN relaxation (6 atoms, 405 k-points, 5 steps): 21 s on 4 vCPUs (Intel Xeon).", "r²SCAN single point with band energies (6 atoms, 500 k-points, bands at 158 k-points): 27 s on 4 vCPUs (Intel Xeon).", "Together these used 9.4 vCPU-minutes."]}}